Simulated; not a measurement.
{"formula": "HfTi2C3", "space_group": "P-3m1", "property": "plasma frequency and Fermi velocity", "method": {"name": "r²SCAN", "program": "The DFT code and BoltzTraP2 26.3.1", "known_error": "In our tests on 28 metals, its plasma frequencies missed the measured ones by 13% in the median and were mostly too high, most of all in the magnets Fe and FeSn, at 1.7 and 2.6 times the measured."}, "notes": ["BoltzTraP2 interpolated the bands from 303 irreducible k-points. The sums over the Fermi surface are at 300 K, without spin–orbit coupling. The plasma frequency is Drude's, unscreened. All electrons are taken to have one mean free path λ, which isn't calculated. Correlations that make electrons heavier are left out."], "values": {"plasma_frequency_eV": 3.75, "rms_fermi_velocity_1e5_m_per_s": 6.77, "resistivity_times_mean_free_path_1e-16_ohm_m2": 24.6, "lowest_plasma_frequency_eV": 3.72, "highest_plasma_frequency_eV": 3.81, "resistivity_times_mean_free_path_along_best_axis_1e-16_ohm_m2": 23.5, "resistivity_times_mean_free_path_along_worst_axis_1e-16_ohm_m2": 25.2}, "structure": {"cell": {"a": 3.144, "c": 7.669}, "sites": [["Hf", "1a", 0, 0, 0], ["Ti", "2d", "1/3", "2/3", 0.3393], ["C", "1b", 0, 0, 0.5], ["C", "2d", "1/3", "2/3", 0.8221]], "relaxed_in": "r²SCAN", "starting_structure": "a calculated one from the Open Quantum Materials Database"}, "ground_state": {"method": "r²SCAN", "program": "dft", "energy_above_hull_meV_per_atom": 43, "magnetic_order": "none"}, "notes_on_the_results": {"notes": ["The plasma frequency is 3.72 eV in the ab plane and 3.81 along c, with a root mean square of 3.75. On their own k-mesh, these sums have 0.13 states per eV and atom at the Fermi level.", "The resistivity times λ is 25.2 × 10⁻¹⁶ Ω m² in the ab plane and 23.5 along c, with a harmonic mean of 24.6."]}, "run_times": {"this_property": ["r²SCAN single point with band energies, 3 runs (6 atoms, 735 k-points): from 8 s (bands at 119 k-points) to 15 s (bands at 320 k-points) on 4 vCPUs (AMD EPYC), summing to 37 s.", "BoltzTraP2, band interpolation and Boltzmann transport, 2 runs (6 atoms, 4 bands): 9 s (303 irreducible k-points) and 11 s (119 irreducible k-points) on 4 vCPUs (AMD EPYC).", "Together these used 3.8 vCPU-minutes."]}}